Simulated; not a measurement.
{"formula": "MgCuP", "space_group": "P4/nmm", "property": "spin–orbit splittings at the band edges", "method": {"name": "r²SCAN with spin–orbit coupling", "program": "dft", "known_error": "In our tests on 11 semiconductors with no atom heavier than tellurium, r²SCAN's split-off energies were typically 5% under the measured ones (in Carrier and Wei, arXiv:cond-mat/0403409), while its gaps are usually too narrow, and its spin splittings have had only one test against measurement (Sakano et al., arXiv:1205.3005)."}, "notes": ["The bands, and so the gap, were made self-consistent with spin–orbit coupling, with no atom moved.", "The crystal has an inversion, which with time reversal keeps every level twofold, so no band's spins are split.", "Coordinates of k are in the reciprocal axes of the conventional cell."], "caution": "The crystal's structure or ground state is in some doubt; see the notes after the results.", "values": {"r²SCAN_gap_without_the_coupling_eV": 0.43, "r²SCAN_gap_with_the_coupling_eV": 0.42, "valence_top_at": "Γ", "conduction_bottom_at": "near k = (0.46, 0.46, 0)", "valence_spin_splitting_meV": 0, "valence_spin_splitting_coefficient_α_eV_Å": 0, "conduction_spin_splitting_meV": 0, "conduction_spin_splitting_coefficient_α_eV_Å": 0}, "structure": {"origin_choice": 2, "cell": {"a": 3.827, "c": 6.129}, "sites": [["Mg", "2c", 0.25, 0.25, 0.3325], ["Cu", "2a", 0.75, 0.25, 0], ["P", "2c", 0.25, 0.25, 0.7529]], "relaxed_in": "r²SCAN", "starting_structure": "a calculated one from the Alexandria database"}, "ground_state": {"method": "r²SCAN", "program": "dft", "energy_above_hull_meV_per_atom": 19, "magnetic_order": "none"}, "notes_on_the_results": {"notes": ["Without the coupling, neither edge is a threefold level that lies clear of the other bands, so no split-off energy is given.", "The remaining notes are on the crystal's structure and ground state.", "The crystal lies 19 meV per atom above another structure of this formula, one from the Materials Project in space group Pnma.", "In r²SCAN, a gap as narrow as this crystal's is often half the real one, or less."]}, "run_times": {"this_property": ["r²SCAN+SOC single point with band energies (6 atoms, 150 k-points, with a search for the band edges): 43 s on 16 vCPUs (AMD EPYC)."]}}